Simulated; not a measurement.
{"formula": "Sr3Rh6As5", "space_group": "Pmmn", "property": "orbital make-up of the electronic states", "method": {"name": "r²SCAN, with Löwdin's projections of the states", "program": "our DFT code", "known_error": "In our tests on 61 crystals, our DFT code and VASP agreed within 0.05 eV on a centre and 1 point on a share nine times in ten, but another choice of orbitals often changes a share by 10 to 60% of itself, and typically moves a centre by 0.1 eV, or by 0.3 for an early metal's d and 0.7 for a metal's p."}, "notes": ["Our DFT code projects the states on free atoms' orbitals, made orthogonal by Löwdin's method, and our own script averages over energy, so counts and shares are approximate.", "A shell's centre is the mean energy of the middle 80% of its filled states, over all its element's atoms, and its marks are the means around their 10% and 90% points. Its count includes its share of the bonds, so a formally empty shell has one too.", "Energies are from the Fermi level, and states are counted down to −12 eV, or −17 for As 4s and As 4p. A shell may have gaps between its marks, so its centre is a mean and needn't be a level. Weight in a distant band can pull a mark far out, and the centre too.", "Densities of states are of both spins, and are converged to about 5%, except beside narrow peaks and in dips. Those at the Fermi level are averaged over about 0.1 eV, so beside a steep edge they take in its tail.", "The rest of the states lies in shells that aren't named, such as most elements' outer s, or in no orbital, as between the atoms. Most metals' empty p shells aren't projected on, so their neighbours' counts and shares take in part of that weight.", "The empty d shell of Sr is projected on for the shares, and not for the counts.", "The d shell of Sr is wide enough to take in part of the neighbours' states, so its weight at the Fermi level can be too high."], "structure": {"origin_choice": 2, "cell": {"a": 4.038, "b": 12.677, "c": 10.407}, "sites": [["Sr", "2a", 0.25, 0.25, 0.2422], ["Sr", "4e", 0.25, 0.5989, 0.2461], ["Rh", "2b", 0.25, 0.75, 0.0018], ["Rh", "2b", 0.25, 0.75, 0.5218], ["Rh", "4e", 0.25, 0.0804, 0.4894], ["Rh", "4e", 0.25, 0.5474, 0.9065], ["As", "2a", 0.25, 0.25, 0.6057], ["As", "4e", 0.25, 0.1285, 0.9899], ["As", "4e", 0.25, 0.5729, 0.6502]], "relaxed_in": "r²SCAN", "starting_structure": "a calculated one from the Alexandria database"}, "values": {"filled_shells": {"Rh 4d": {"electrons_per_atom": 8.4, "centre_eV": -2.83, "lower_mark_eV": -5.1, "upper_mark_eV": -1.1}, "As 4s": {"electrons_per_atom": 1.6, "centre_eV": -11.94, "lower_mark_eV": -12.5, "upper_mark_eV": -7.1}, "As 4p": {"electrons_per_atom": 3.7, "centre_eV": -4.2, "lower_mark_eV": -5.8, "upper_mark_eV": -1.1}}, "states_at_the_fermi_level_per_eV_per_atom": 0.41, "mean_states_per_eV_per_atom_in_ranges_from_the_fermi_level": {"−1.5 to 0 eV": 0.6, "−0.3 to 0 eV": 0.42, "0 to 0.3 eV": 0.6, "0 to 1.5 eV": 0.56}, "shares_at_the_fermi_level_percent": {"Rh 4d": 56, "As 4p": 24, "Sr 4d": 13, "As 4s": 2, "the rest": 6}, "states_at_the_fermi_level_per_eV_per_atom_of_its_element": {"Sr 4d": 0.24, "Rh 4d": 0.54, "As 4s": 0.018, "As 4p": 0.27}}, "ground_state": {"method": "r²SCAN", "program": "our DFT code", "energy_above_hull_meV_per_atom": 21, "magnetic_order": "none"}, "notes_on_the_results": {"notes": ["Within 1.5 eV of the Fermi level the density of states, per eV and atom and averaged over about 0.1 eV, is highest (1.04) at −1.35 eV. Within 1.5 eV of the Fermi level it is lowest (0.29) at the upper end of that range."]}, "run_times": {"this_property": ["Our DFT code, r²SCAN single point with density of states, 2 runs (28 atoms, 108 k-points, 672-point k-mesh for the density of states): 11 min each on 16 vCPUs (Intel Xeon).", "Of these, the runs added for the analysis of the shells (methods run: r²SCAN) used 2.8 vCPU-hours.", "Of these, the runs added for the analysis of the Fermi level (methods run: r²SCAN) used 2.8 vCPU-hours.", "A calculation may also rest on runs that weren't added for it."]}}